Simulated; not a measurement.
{"formula": "Na2AuSb", "space_group": "Cmcm", "property": "point defect", "of": {"defect": "Mg on Na's site"}, "method": {"name": "DD-RSH-CAM supercell at one k-point, with the atoms held where r²SCAN+rVV10 left them after a search in PBEsol, and corrected for its size", "program": "VASP 6.6.1, with our DFT code for the band gap and the permittivities, and pydefect 0.10.1 for the correction", "known_error": "Seventeen donors' levels were 0.19 eV from measured ones on average, but the six deeper than 0.1 eV were 0.4 off and the worst 1.7."}, "notes": ["Charges from +1 to −1 were calculated, in a supercell of 48 atoms whose images lie 10.9 Å apart. There, at one mean-value k-point, away from Γ, VASP relaxed eleven defect structures with PBEsol, and then, with r²SCAN+rVV10, the best at each charge that the defect held. A relaxation stops, often at its first step in the second functional, once it is predicted to gain under 4 meV more in the first or 8 meV in the second, and that gain is counted. One that runs out of steps may have up to 50 meV left. The size correction (after Kumagai and Oba) uses a static permittivity of 11 to 29 by axis.", "Only the nearest neighbours are listed, so longer bonds may be left out.", "A shallow level's depth isn't the hybrid's own, since the model takes its mass and permittivity from the study in r²SCAN.", "The remaining notes are on the crystal's structure and ground state.", "Without spin–orbit coupling, a narrow gap in r²SCAN+rVV10 of a compound of Sb, Te, Hg or Tl can be too wide as well as too narrow.", "With spin–orbit coupling a gap in r²SCAN+rVV10 is usually too narrow, so it needn't be nearer the real one than the gap without."], "caution": "Some of these results are doubtful; see the notes after them.", "values": {"host_band_gap_eV": 0.8, "stable_charges": [1, 0], "further_charges_may_be_stable": true, "transition_levels": [{"charges": "+1/0", "above_valence_band_eV": 0.8, "below_conduction_band_eV": 0.0, "kind": "shallow donor"}]}, "structure": {"cell": {"a": 9.181, "b": 7.519, "c": 5.82}, "sites": [["Na", "8g", 0.1784, 0.3365, 0.25], ["Au", "4a", 0, 0, 0], ["Sb", "4c", 0, 0.7019, 0.25]], "relaxed_in": "r²SCAN+rVV10", "starting_structure": "a measured one from the Crystallography Open Database"}, "ground_state": {"method": "r²SCAN+rVV10", "program": "our DFT code", "energy_above_hull_meV_per_atom": 0, "magnetic_order": "none"}, "notes_on_the_results": {"notes": ["VASP then ran DD-RSH-CAM on two of the defect's structures and on the perfect cell, with the atoms held. Those are the states that were stable in r²SCAN or might become so, and the hybrid hasn't tested any other charge. The valence-band top is the perfect cell's highest level, moved by r²SCAN's step from its k-point to the true top, and the gap of 0.8 eV is DD-RSH-CAM's by our DFT code. These values leave out spin–orbit coupling, which narrows the ground state's gap by 0.15 eV. DD-RSH-CAM's share of exact exchange falls from 100% at short range to 7% at long range, which is the inverse of the crystal's electronic permittivity, and is half way between at 0.4 Å. Where a band edge is made of d levels whose shell isn't full, DD-RSH-CAM's gap can be far too wide: by 1 to 3 eV in the monoxides from MnO to NiO (Liu et al., 2020, J. Phys.: Condens. Matter 32, 015502). In our tests it is 0.7 eV too wide in TiO₂, whose shell is empty, and in LiCoO₂, whose cobalt has no moment, it is 6.5 eV where HSE06 gives 4.2.", "As the Fermi level rises through the gap, the defect's charge goes from +1 to 0. (+1/0) is shallow: no deeper state of its electron was found, and a hydrogen-like model with a calculated band mass of 0.25 free-electron masses binds it by under 0.01 eV. No negative state was found to be stable in the gap.", "Counting from the valence-band top, the study from r²SCAN+rVV10's energies, in HSE06's gap of 0.7 eV, has (+1/0) shallow, under 0.01 eV from the conduction-band bottom by a hydrogen-like model.", "At a charge of +1, it has 2 Au at 2.97 Å, 4 Sb at 2.96 to 3.20 Å and 3 Na at 3.25 to 3.49 Å, where Na had 4 Sb at 3.12 to 3.35 Å, 3 Na at 3.28 to 3.45 Å and 4 Au at 3.35 to 3.51 Å (of which 2 Au are now 3.74 Å away), and lies 0.3 Å off the site.", "In DD-RSH-CAM some of the charge is in a band at a charge of 0, so that state is left out.", "At a charge of −1 the extra electrons spread widely from each of the search's usual starting structures that settled in PBEsol, whose conduction band lies too low. So four distorted starting structures were relaxed again at a k-point where that band lies 0.23 eV higher. None gave a settled structure with those electrons localised in the gap. A DX centre isn't ruled out.", "These further numbers aren't settled. A state at a charge of 0 isn't counted, since some of the charge is in a band. If it is counted, then by DD-RSH-CAM's own states, at +1 and 0, (+1/0) lies 0.61 eV inside the conduction band. The energy of so spread an electron depends on the cell. At its one k-point, the perfect crystal's lowest empty level lies 0.98 eV above the conduction-band bottom, and the electron gains up to 0.13 eV by exchange with itself."]}, "run_times": {"this_property": ["Our DFT code, r²SCAN DFPT permittivity and Born charges with their ground state (8 atoms, 192 k-points, 1,200-point k-mesh for the density and further k-points of its own for the field's response): 89 s on 16 vCPUs (AMD EPYC).", "Our DFT code, RPA@r²SCAN dielectric matrix at one q-point with its ground state (8 atoms, 2 k-points, 838 empty bands, 150 eV screening cutoff): 18 s on 16 vCPUs (Intel Xeon).", "Our DFT code, DD-RSH-CAM single point (8 atoms, 105 k-points): 1.7 min on 16 vCPUs (Intel Xeon).", "Our DFT code, DD-RSH-CAM's screened stand-in single point with band energies (8 atoms, 105 k-points, bands at 7 k-points): 2.1 min on 16 vCPUs (AMD EPYC).", "Our DFT code, r²SCAN single point, 2 runs (8 atoms): 9 s (48 k-points) and 17 s (192 k-points) on 4 vCPUs (Intel Xeon).", "Our DFT code, r²SCAN single point with band energies, 2 runs (8 atoms, 120 k-points): 19 s (bands at 64 k-points) and 23 s (bands at 118 k-points) on 4 vCPUs (AMD EPYC).", "Our DFT code, HSE06 single point with band energies (8 atoms, 105 k-points, bands at 7 k-points): 1.9 min on 16 vCPUs (AMD EPYC).", "Our DFT code, r²SCAN single point with band energies (8 atoms, 108 k-points, bands at 4 k-points): 11 s on 4 vCPUs (AMD EPYC).", "Our DFT code, r²SCAN DFPT Γ-point phonons, permittivity and Born charges with their ground state (8 atoms, 192 k-points, 1,200-point k-mesh for the density and further k-points of its own for the field's response): 1.8 min on 16 vCPUs (AMD EPYC).", "pydefect, finite-size charge corrections, 11 runs: 2 to 5 s each on 4 vCPUs (Intel Xeon), summing to 36 s.", "Its runs, timed or not, include those on the perfect crystal, and the semilocal search for the defect's structures."]}}